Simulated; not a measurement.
{"what": "The passage of one Y atom through monolayer 1H-MoS₂ with two S vacancies, one in each face and as close as they can be.", "series": ["Metals through monolayer 1H-MoS₂ with two S vacancies, one in each face and as close as they can be (the metal changes)", "Y through openings in monolayer 1H-MoS₂ (the opening changes)", "Y through sheets with two chalcogen vacancies, one in each face and as close as they can be (the sheet changes)"], "method": "Plane-wave PAW DFT in our DFT code, with a smooth cutoff about 450 eV, Gaussian smearing of 0.01 eV, a dipole correction and a search for lower electronic states at each minimum and top. Structures, and every value that names no other method, are from r²SCAN+rVV10 on Γ alone, at its own lattice constant. The values of HSE06+rVV10, rev-vdW-DF2, RPBE are single points at those structures, and not their own minima or saddles. HSE06's rVV10 has our DFT code's own fitted damping. RPBE has no dispersion. Each value under energies includes the change that r²SCAN+rVV10 gave on a Γ-centred 3×3 k-mesh. The periodic cell is neutral, with one guest, and the sheet free-standing, with no substrate, metal film or field. Energies are static, with no zero-point or thermal terms, and with collinear spin and no spin–orbit coupling.", "search": "The learned potential PET-MAD-S 1.6 proposed the structures: it dropped the atom on up to ten spots of each face (or of one, where they're alike) and put it at 16 random places in the sheet, all within 2.4 Å of the defect's middle, and relaxed 10 ways through, of which 3 had their minima relaxed in DFT. The minima and tops given here were then relaxed in r²SCAN+rVV10, with every atom free and the cell fixed, the tops by a climbing elastic band. The atom was also dropped into the widest channel in r²SCAN+rVV10 itself. The path is the lowest over all those hops, which may be joined through copies by symmetry. Hops that looked far lower than the highest weren't climbed. No path was tried on which the atom stays behind in place of one of the sheet's, so a lower route may exist.", "lab_check": "The barriers are unchecked, as we found no measured one for a metal's passage through a known opening. Against related measurements, mostly on supported sheets or bulk crystals, r²SCAN+rVV10 missed two of our marks. Taking a top under the free atom's energy plus 0.3 eV as passable, it gave 4 of 5 reported outcomes (3 of them inferred with DFT's help), but not the only one that was blocked, Au at bilayer silica. For K on graphene it gave a binding 46% (0.46 eV) stronger, and a height just over 7% lower, than those on graphite, against marks of 25% and 7%. It met our marks on 6 bond lengths in graphene's holes (1.2% off on average; 4 are EXAFS fits of N-doped carbon powders) and on adatoms' sites and magnetism (5 of 6 right, but not Co's site).", "known_errors": "The search can miss a lower path or minimum. A second one, with other random starts and twice the effort, moved 5 of 58 random cases' barriers by over 0.1 eV: one down by 0.4 eV (53%), and four up by 8 to 14%. Another learned potential led DFT to a barrier over 0.1 eV lower in 2 of 27 (by 4 to 5%), and to such a deeper minimum in 1 of 28 (by 7% of its binding). Cells about twice as large moved 10 barriers by 0.05 eV on average (1.5% of their mean, but 45% of the smallest), and their binding energies by up to 7%, though the cases that depend most on the k-mesh weren't among them. In 4 cases VASP, on the same structures, differed by up to 0.02 eV in the barrier (at most 8%) and up to 0.13 eV in the binding energy (29% of that one).", "definitions": "A minimum counts if the guest has pulled none of the sheet's atoms from its place and lies within 3.2 Å of the defect's axis, or else only where no other was found. A landing is the lowest such one that an atom dropped from that side relaxed into, which can lie within the sheet, or at which the proposed paths stopped at over 2.1 Å from the middle on that side, if the way from there has the same top. A barrier is the path's top over that landing, so it leaves out the energy to get away again afterwards. The binding energy is the free atom's and the empty sheet's, less that of the deepest minimum that counts, which needn't lie on the path. A height is over the sheet's middle plane, as that lies about the atom. The solid metal is hcp Y.", "empty_sheet": {"cell": "Mo27S52", "unstrained_lattice_constant_A": 3.172, "faces_are_alike": true, "widest_straight_channel_radius_to_the_nuclei_A": 1.73, "cell_moment_muB": {"r²SCAN+rVV10": 0.0, "HSE06+rVV10": 0.0, "rev-vdW-DF2": 0.0, "RPBE": 0.0}, "highest_filled_and_lowest_empty_level_from_the_upper_vacuum_eV": {"r²SCAN+rVV10": [-6.07, -4.88], "HSE06+rVV10": [-6.38, -4.7]}, "about": "This is the lowest form that was found from starts near the plain cut. One whose atoms have hopped to other sites could be lower.", "largest_move_as_the_opening_relaxed_A": 0.18}, "free_atom_moment_muB": {"r²SCAN+rVV10": 1.0, "HSE06+rVV10": 1.0, "rev-vdW-DF2": 1.0, "RPBE": 1.0}, "energies": {"barrier_from_above_eV": {"r²SCAN+rVV10": 5.01, "HSE06+rVV10": 4.44, "rev-vdW-DF2": 4.94, "RPBE": 5.24}, "binding_energy_eV": {"r²SCAN+rVV10": 5.49, "HSE06+rVV10": 5.81, "rev-vdW-DF2": 5.19, "RPBE": 4.41}, "top_over_the_free_atom_eV": {"r²SCAN+rVV10": -0.49, "HSE06+rVV10": -1.37, "rev-vdW-DF2": -0.25, "RPBE": 0.83}, "deepest_minimum_over_the_solid_metal_eV": {"r²SCAN+rVV10": -1.16}, "top_over_the_solid_metal_eV": {"r²SCAN+rVV10": 3.85}, "deepest_minimum_over_an_adatom_on_the_perfect_sheet_eV": {"r²SCAN+rVV10": -2.85, "HSE06+rVV10": -3.22, "rev-vdW-DF2": -2.66, "RPBE": -2.61}, "top_over_an_adatom_on_the_perfect_sheet_eV": {"r²SCAN+rVV10": 2.15, "HSE06+rVV10": 1.22, "rev-vdW-DF2": 2.29, "RPBE": 2.63}}, "agreement": {"barrier_from_above": "The 4 functionals span 0.80 eV (16% of r²SCAN+rVV10's value), and agree on the sign.", "binding_energy": "The 4 functionals span 1.40 eV (26% of r²SCAN+rVV10's value), and agree on the sign.", "top_over_the_free_atom": "The 4 functionals span 2.20 eV (449% of r²SCAN+rVV10's value), and differ in sign."}, "rates": {"about": "log₁₀ of the passages a second of an atom at the upper landing, by Arrhenius's law with an assumed, and not calculated, attempt frequency of 10¹³ per second. It leaves out getting away on the far side, and the atom's leaving by easier ways.", "at_100_C": {"r²SCAN+rVV10": -54.7, "HSE06+rVV10": -47.0, "rev-vdW-DF2": -53.7, "RPBE": -57.8, "spread_in_decades": 10.8}, "at_400_C": {"r²SCAN+rVV10": -24.5, "HSE06+rVV10": -20.2, "rev-vdW-DF2": -24.0, "RPBE": -26.2, "spread_in_decades": 6.0}}, "landing_from_above": {"height_A": 2.29, "nearest_neighbours_A": {"Mo": [2.88, 2.89, 2.97], "S": [2.92, 2.94, 3.13]}, "guest_hirshfeld_moment_muB": 0.24, "guest_bader_charge_e": 1.6, "largest_move_of_a_sheet_atom_A": 0.17, "cell_moment_muB": {"r²SCAN+rVV10": 1.0, "HSE06+rVV10": 1.0, "rev-vdW-DF2": 1.0, "RPBE": 1.0}, "highest_filled_and_lowest_empty_level_from_the_upper_vacuum_eV": {"r²SCAN+rVV10": [-4.91, -4.29], "HSE06+rVV10": [-5.2, -4.13]}}, "top_of_the_path": {"height_A": -0.51, "nearest_neighbours_A": {"Mo": [2.55, 2.58, 2.84, 3.15], "S": [2.75, 2.91, 3.07, 3.07]}, "guest_hirshfeld_moment_muB": 0.12, "guest_bader_charge_e": 1.41, "sheet_bonds_made": ["Mo–S from 4.14 to 2.52 Å", "Mo–S from 4.14 to 2.47 Å"], "largest_move_of_a_sheet_atom_A": 1.76, "cell_moment_muB": {"r²SCAN+rVV10": 1.0, "HSE06+rVV10": 1.0, "rev-vdW-DF2": 1.0, "RPBE": 1.0}, "highest_filled_and_lowest_empty_level_from_the_upper_vacuum_eV": {"r²SCAN+rVV10": [-5.68, -4.97], "HSE06+rVV10": [-6.03, -4.79]}, "energy_of_bending_the_sheet_alone_eV": 5.3}, "path": {"about": "From above to below, in r²SCAN+rVV10, without the finer mesh. Energies count from the landing from above, and the images' include the smearing's entropy.", "steps": [{"minimum_eV": 0.0, "height_A": 2.29, "nearest_neighbours_A": {"Mo": [2.88, 2.89, 2.97], "S": [2.92, 2.94, 3.13]}}, {"hop": "climbed", "top_eV": 4.95, "images_height_A": [2.29, 2.28, 2.01, 1.42, 0.51, -0.51, -1.51, -2.19, -2.29], "images_eV": [0.0, 0.33, 2.58, 3.56, 4.95, 4.95, 3.4, 0.69, 0.0], "images_cell_moment_muB": [1.0, 1.0, 1.0, 1.0, 1.0, 1.0, 1.0, 1.0, 1.0]}, {"minimum_eV": 0.0, "height_A": -2.29, "nearest_neighbours_A": {"Mo": [2.88, 2.89, 2.97], "S": [2.92, 2.94, 3.13]}}], "crosses_this_far_from_the_axis_A": 1.0, "higher_paths_tops_eV": [6.24]}, "structures": {"about": "Cartesian positions in Å, from r²SCAN+rVV10, of the guest and of 24 of the sheet's atoms about its way.", "cell": [[14.276, 8.242, 0.0], [-14.276, 8.242, 0.0], [0.0, 0.0, 17.0]], "empty": ["Mo 3.12 -1.80 0.00", "Mo 1.43 0.82 0.00", "S 3.05 0.02 1.55", "S 3.05 0.02 -1.55", "Mo 4.71 0.92 0.00", "Mo -1.43 0.82 0.00", "Mo -3.15 3.62 0.00", "S -1.54 2.63 1.55", "S -1.54 2.63 -1.55", "Mo 0.00 3.60 0.00", "S 1.54 2.63 1.55", "S 1.54 2.63 -1.55", "Mo 3.15 3.62 0.00", "S 4.75 2.74 1.55", "S 4.75 2.74 -1.55", "Mo -3.12 -1.80 0.00", "S -1.51 -2.65 1.55", "S -1.51 -2.65 -1.55", "Mo 0.00 -1.65 0.00", "S 1.51 -2.65 1.55", "S 1.51 -2.65 -1.55", "Mo -4.71 0.92 0.00", "S -3.05 0.02 1.55", "S -3.05 0.02 -1.55"], "landing_from_above": ["Y 0.02 0.20 2.24", "Mo 3.16 -1.81 -0.03", "Mo 1.55 0.84 -0.12", "S 3.06 0.01 1.53", "S 3.17 -0.03 -1.61", "Mo 4.74 0.91 -0.01", "Mo -1.54 0.83 -0.11", "Mo -3.16 3.62 0.00", "S -1.53 2.60 1.54", "S -1.55 2.71 -1.59", "Mo 0.00 3.61 -0.03", "S 1.53 2.60 1.53", "S 1.55 2.72 -1.60", "Mo 3.16 3.62 0.00", "S 4.74 2.73 1.56", "S 4.76 2.75 -1.55", "Mo -3.16 -1.81 -0.03", "S -1.52 -2.60 1.54", "S -1.57 -2.68 -1.59", "Mo -0.01 -1.67 -0.07", "S 1.51 -2.60 1.54", "S 1.56 -2.68 -1.59", "Mo -4.74 0.91 0.00", "S -3.06 0.00 1.53", "S -3.17 -0.03 -1.61"], "top_of_the_path": ["Y 0.60 0.77 -0.55", "Mo 3.12 -1.85 -0.03", "Mo 2.96 1.69 -0.08", "S 3.30 -0.04 1.52", "S 3.33 -0.08 -1.66", "Mo 5.13 0.62 -0.03", "Mo -1.89 0.59 -0.02", "Mo -3.12 3.55 -0.03", "S -1.48 2.52 1.45", "S -1.50 2.50 -1.58", "Mo -0.02 3.81 -0.06", "S 1.57 2.86 1.47", "S 1.65 3.05 -1.67", "Mo 3.15 4.12 -0.02", "S 4.67 2.69 1.48", "S 4.70 2.70 -1.53", "Mo -3.31 -1.93 0.02", "S -1.72 -2.76 1.64", "S -1.72 -2.77 -1.57", "Mo -0.29 -1.87 0.02", "S 1.45 -2.62 1.54", "S 1.42 -2.64 -1.53", "Mo -4.83 0.83 0.01", "S -3.30 -0.14 1.65", "S -3.35 -0.17 -1.63"]}, "run_times": ["relaxation with r²SCAN+rVV10 in our DFT code (3 atoms): 6 s on 8 vCPUs (AMD EPYC).", "starting structures, relaxed by the learned potential PET-MAD-S 1.6 (79 atoms): 47 s on 4 vCPUs (AMD EPYC).", "r²SCAN+rVV10 relaxations in our DFT code, with searches for lower electronic states, 18 runs (79 to 80 atoms): 88 to 717 s each on 16 vCPUs (AMD EPYC).", "a search for resting places and paths, by the learned potential PET-MAD-S 1.6 (80 atoms): 1,397 s on 8 vCPUs (AMD EPYC).", "r²SCAN+rVV10 climbing elastic band in our DFT code, with a search for lower electronic states at its top, 4 runs (80 atoms): 1,531 to 3,145 s each on 16 vCPUs (AMD EPYC).", "single points in our DFT code, with searches for lower electronic states, by r²SCAN+rVV10, rev-vdW-DF2, RPBE, 4 runs (1 to 80 atoms): 77 to 763 s each on 16 vCPUs (AMD EPYC).", "HSE06+rVV10 single point in our DFT code, started from r²SCAN+rVV10's, with searches for lower electronic states, 3 runs (1 to 80 atoms): 18 to 58 s each on one H200.", "single points in our DFT code, with searches for lower electronic states, by r²SCAN+rVV10 (79 atoms): 283 s on 16 vCPUs (AMD EPYC).", "HSE06+rVV10 single point in our DFT code, started from r²SCAN+rVV10's, with searches for lower electronic states (79 atoms): 34 s on one H100.", "r²SCAN+rVV10 relaxation of the solid metal in our DFT code (2 atoms): 39 s on 8 vCPUs (AMD EPYC)."]}